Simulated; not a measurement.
{"material": "amorphous SiO₂/largely crystalline HfO₂ with an oxide layer of 75% Sn and 25% Tc", "family": "dipole layers between amorphous silica and largely crystalline hafnia", "design": {"dopant": "Tc", "codopant": "Sn", "share": 75}, "added_cations_1e14_per_cm2": {"Sn": 5.44, "Tc": 1.81}, "method": "Learned potentials made this structure. NEP89 quenched the two films, and PET-MAD relaxed them, and then, with every mass set to 25 u, melted the middle of the stack at 5000 K, held it at 3200 K for 4.5 ps, cooled it to 1400 K in 9 ps and then to 100 K, and relaxed it. r²SCAN at 500 eV (PAW, Γ point, dipole correction) then relaxed it for up to 12 steps, towards 0.12 eV/Å. Atoms tagged 0 stayed where the potentials put them, and those tagged 2 moved as one body. The undoped stacks' and crystalline oxides' values were calculated beforehand in the DFT code, with the same PAW files. A threshold shift is the vacuum step of a blank, which is the same stack with a layer of HfO₂, less this stack's. In trials with Tc alone, no chain of bonds joined the silica to the hafnia in 8 of 11 cells. The shift of such a cell is that of two separate faces with the oxide between them, and not of a bonded gate stack.", "check_against_measurements": "This method missed its check: for six elements, differences between mean shifts were 0.32 V off, where 0.25 was allowed and predicting no change gives 0.44. That supports a large change's direction, and not its size. The other quantities are unchecked. No measured shift was compared for Sn. No measured shift was compared for Tc.", "limits": "There is no silicon channel, gate metal or fixed charge, and the layer was put at the interface by hand. The potentials have no explicit long-range electrostatics. PET-MAD's energies favour large dipoles more than r²SCAN's do, so it probably exaggerates differences between layers. The slab's free faces can set its gap. The melt's height is fixed by an assumed volume for each oxide, which the added thickness mostly repeats.", "note": "This is one small glass. Its step scatters from glass to glass by 0.6 to 1.2 V, depending on the layer, so only the mean of many is a prediction. A state's shares are as the DFT code divides it among the atoms, and another division would give other shares.", "zero_of_the_shifts": "The blank only adds HfO₂ to HfO₂, which should shift nothing, yet its vacuum step lies 0.26 ± 0.05 V from that of the stack with no layer, for an unknown cause. So the zero of these shifts is unsure by about that much, and those from the blank were mostly more negative than the measured ones.", "threshold_shift_of_all_cells_V": {"mean": 0.016, "standard_error": 0.079, "cells": 110, "mean_from_the_stack_with_no_layer": 0.303}, "r2SCAN": {"vacuum_step_hafnia_less_silica_eV": -1.656, "slab_gap_eV": 2.314, "highest_filled_state_shares": {"Si": 0.0, "O": 0.96, "Hf": 0.02, "Sn": 0.02, "Tc": 0.0}, "lowest_empty_state_shares": {"Si": 0.0, "O": 0.48, "Hf": 0.01, "Sn": 0.01, "Tc": 0.49}, "threshold_shift_V": 0.415, "largest_force_left_eV_per_angstrom": 0.063, "dopants": {"Sn": {"effective_coordination_number": 5.19, "oxygen_bond_angstrom": 2.044, "share_of_its_oxygens_on_Si": 0.24, "share_of_its_oxygens_on_Hf": 0.6}, "Tc": {"effective_coordination_number": 4.0, "oxygen_bond_angstrom": 1.734, "share_of_its_oxygens_on_Si": 0.0, "share_of_its_oxygens_on_Hf": 0.44}}, "Si_O_Si_bridges": 45, "oxygens_on_one_Si": 6, "O_O_bonds": 0}, "structure_from_the_learned_potentials": {"cell_angstrom": [10.5, 10.5, 30.0], "elements": "Si Si O O O O Si Si O Si Si Si O O Si O O O O O Si Si Si O Si Si O O Si Si O Si O O O O O Si Si O O O O O O O O O O O Si O Si O O O Si O O O Si O O O O O O O O Si Si O O O O O Hf Hf Hf O O O Hf O O O O O Hf O Hf O Hf O O O O Hf O O Hf O Hf Hf Hf O O Hf Hf O Hf O O O O O Hf O O O O O Hf Hf Hf O Hf O Hf O O O O O O Hf O O O O O Hf O Hf Sn O Sn O O Sn Sn O O O O O Sn O O O Tc O O O Sn O O O O Tc O", "tags": "111011101000100000101010100111110001000011100110010010100101111001100101112111111212122221212121122212221112112222121112212121122211112222221121111111111111111111111111111", "positions_angstrom": [[2.294, 10.398, 12.32], [8.146, 1.116, 9.099], [1.862, 5.731, 9.471], [2.651, 1.291, 7.106], [3.322, 9.206, 12.744], [7.379, 6.286, 12.329], [3.912, 7.926, 11.948], [8.625, 1.405, 5.996], [8.74, 3.159, 18.036], [2.862, 2.906, 7.036], [1.826, 6.92, 8.389], [10.411, 3.842, 5.947], [3.635, 3.231, 16.318], [6.499, 3.457, 7.27], [7.624, 4.631, 7.314], [4.256, 3.054, 6.115], [7.015, 5.874, 6.49], [8.949, 10.359, 5.574], [5.505, 7.944, 12.093], [7.37, 8.236, 5.448], [7.976, 9.947, 13.614], [3.783, 0.12, 7.144], [2.313, 4.191, 9.714], [3.461, 9.398, 6.112], [7.044, 7.749, 11.681], [7.291, 8.768, 8.654], [8.755, 1.414, 7.64], [3.598, 0.462, 15.294], [1.823, 2.577, 13.118], [7.689, 3.832, 10.067], [9.027, 9.527, 14.782], [3.549, 4.932, 12.417], [2.096, 7.242, 5.243], [6.136, 8.044, 7.764], [7.091, 1.838, 5.51], [9.128, 3.725, 10.807], [9.135, 4.276, 6.86], [0.604, 6.722, 5.73], [6.324, 7.329, 6.301], [3.176, 3.6, 8.495], [1.302, 2.117, 14.594], [0.897, 10.146, 13.075], [6.544, 4.216, 11.11], [7.843, 4.937, 8.878], [9.776, 2.42, 5.365], [7.351, 7.958, 10.084], [1.52, 8.409, 8.97], [1.421, 3.504, 6.53], [3.222, 7.095, 7.566], [7.232, 2.348, 9.584], [3.409, 7.758, 6.088], [8.639, 8.682, 7.695], [6.62, 4.852, 12.588], [4.869, 7.239, 5.579], [3.631, 8.13, 10.377], [10.0, 7.893, 5.466], [8.78, 8.806, 6.047], [2.122, 10.299, 10.696], [7.026, 10.352, 8.902], [9.511, 1.253, 10.086], [10.284, 2.592, 10.72], [5.052, 4.864, 13.035], [1.02, 3.202, 9.84], [5.224, 0.85, 6.919], [3.758, 9.966, 8.605], [0.46, 2.478, 12.203], [3.35, 4.25, 10.955], [0.204, 5.249, 5.11], [0.657, 6.54, 7.348], [2.74, 9.254, 9.636], [5.748, 2.313, 6.398], [8.632, 0.951, 13.206], [0.878, 4.429, 19.38], [8.955, 2.29, 20.888], [7.84, 2.544, 24.885], [8.819, 9.325, 20.497], [7.525, 2.53, 19.481], [4.763, 4.218, 20.726], [1.976, 2.584, 19.47], [0.811, 9.586, 21.311], [6.145, 0.947, 19.309], [2.59, 6.048, 24.878], [10.258, 7.884, 20.757], [10.282, 2.546, 24.827], [1.151, 2.719, 17.526], [7.842, 6.042, 24.88], [2.583, 9.547, 24.882], [10.235, 7.799, 22.871], [8.986, 7.795, 24.457], [3.645, 5.938, 20.935], [6.399, 9.543, 23.357], [0.892, 2.591, 21.194], [8.987, 0.792, 24.459], [0.866, 6.102, 21.258], [7.513, 4.29, 23.068], [3.602, 2.486, 20.793], [9.222, 1.833, 15.594], [3.734, 0.794, 24.458], [4.986, 0.793, 22.873], [7.515, 0.791, 23.071], [4.332, 4.627, 17.361], [4.986, 7.792, 22.871], [3.734, 7.796, 24.454], [3.736, 4.295, 24.459], [4.82, 0.846, 20.815], [6.462, 7.723, 19.264], [6.012, 9.506, 21.122], [1.15, 6.048, 23.351], [2.223, 6.122, 19.488], [6.172, 6.007, 21.153], [6.4, 6.042, 23.356], [7.514, 7.795, 23.069], [4.986, 4.294, 22.874], [10.237, 0.794, 22.872], [3.072, 0.943, 18.255], [10.282, 6.047, 24.825], [9.991, 4.296, 20.792], [8.032, 4.349, 20.316], [4.975, 6.23, 16.285], [2.264, 7.799, 23.063], [2.265, 0.798, 23.066], [9.166, 6.425, 19.95], [6.399, 2.54, 23.358], [7.189, 9.659, 19.005], [1.147, 9.548, 23.352], [0.727, 0.752, 19.201], [9.944, 0.541, 20.732], [10.278, 9.548, 24.827], [1.15, 2.547, 23.354], [2.588, 2.547, 24.883], [5.891, 4.335, 18.864], [4.681, 8.561, 15.278], [1.078, 7.951, 19.208], [2.553, 6.958, 14.936], [5.024, 9.543, 24.825], [8.987, 4.292, 24.455], [5.03, 2.543, 24.831], [5.032, 6.047, 24.831], [7.835, 9.544, 24.89], [2.264, 4.297, 23.068], [6.129, 2.65, 21.229], [7.375, 5.918, 19.28], [10.236, 4.293, 22.869], [9.929, 1.672, 17.52], [4.974, 7.702, 20.765], [6.184, 9.715, 17.313], [2.441, 1.619, 16.367], [3.343, 10.128, 20.601], [3.589, 7.875, 19.377], [5.424, 0.112, 15.794], [10.443, 0.477, 14.564], [3.35, 4.204, 19.106], [2.878, 6.083, 17.521], [2.5, 4.042, 13.296], [9.949, 7.036, 15.685], [6.532, 0.007, 14.118], [2.383, 9.575, 18.964], [7.916, 8.911, 12.397], [8.627, 8.695, 17.603], [6.248, 1.979, 15.928], [8.472, 7.469, 16.341], [7.892, 6.073, 17.279], [2.839, 1.424, 12.577], [0.742, 0.324, 16.399], [7.572, 2.196, 14.515], [3.223, 6.521, 12.376], [7.46, 3.947, 13.644], [8.634, 0.728, 18.856], [7.292, 7.667, 15.149], [3.612, 7.476, 16.106], [2.776, 8.727, 17.054]]}, "structure_after_r2SCAN": {"cell_angstrom": [10.5, 10.5, 30.0], "elements": "Si Si O O O O Si Si O Si Si Si O O Si O O O O O Si Si Si O Si Si O O Si Si O Si O O O O O Si Si O O O O O O O O O O O Si O Si O O O Si O O O Si O O O O O O O O Si Si O O O O O Hf Hf Hf O O O Hf O O O O O Hf O Hf O Hf O O O O Hf O O Hf O Hf Hf Hf O O Hf Hf O Hf O O O O O Hf O O O O O Hf Hf Hf O Hf O Hf O O O O O O Hf O O O O O Hf O Hf Sn O Sn O O Sn Sn O O O O O Sn O O O Tc O O O Sn O O O O Tc O", "tags": "111011101000100000101010100111110001000011100110010010100101111001100101112111111212122221212121122212221112112222121112212121122211112222221121111111111111111111111111111", "positions_angstrom": [[2.196, 10.411, 12.368], [8.139, 1.118, 9.096], [1.853, 5.732, 9.465], [2.651, 1.291, 7.106], [3.216, 9.214, 12.798], [7.309, 6.329, 12.32], [3.855, 7.956, 11.999], [8.625, 1.405, 5.996], [8.341, 3.322, 18.077], [2.862, 2.906, 7.036], [1.826, 6.92, 8.389], [10.411, 3.842, 5.947], [3.345, 3.439, 16.5], [6.499, 3.457, 7.27], [7.624, 4.631, 7.314], [4.256, 3.054, 6.115], [7.015, 5.874, 6.49], [8.949, 10.359, 5.574], [5.45, 8.012, 12.137], [7.37, 8.236, 5.448], [7.856, 9.983, 13.661], [3.783, 0.12, 7.144], [2.298, 4.192, 9.709], [3.461, 9.398, 6.112], [6.984, 7.8, 11.698], [7.291, 8.768, 8.654], [8.755, 1.414, 7.64], [3.339, 0.673, 15.428], [1.742, 2.602, 13.159], [7.671, 3.835, 10.061], [8.923, 9.602, 14.83], [3.5, 4.944, 12.436], [2.096, 7.242, 5.243], [6.136, 8.044, 7.764], [7.091, 1.838, 5.51], [9.104, 3.73, 10.807], [9.135, 4.276, 6.86], [0.604, 6.722, 5.73], [6.324, 7.329, 6.301], [3.176, 3.6, 8.495], [1.131, 2.219, 14.627], [0.802, 10.212, 13.156], [6.515, 4.242, 11.082], [7.843, 4.937, 8.878], [9.776, 2.42, 5.365], [7.316, 7.994, 10.104], [1.523, 8.414, 8.97], [1.421, 3.504, 6.53], [3.222, 7.095, 7.566], [7.221, 2.351, 9.576], [3.409, 7.758, 6.088], [8.639, 8.682, 7.695], [6.574, 4.889, 12.554], [4.869, 7.239, 5.579], [3.592, 8.155, 10.424], [10.0, 7.893, 5.466], [8.78, 8.806, 6.047], [2.077, 10.304, 10.732], [7.026, 10.352, 8.902], [9.499, 1.26, 10.084], [10.262, 2.602, 10.712], [5.014, 4.857, 13.016], [1.003, 3.207, 9.834], [5.224, 0.85, 6.919], [3.758, 9.966, 8.605], [0.417, 2.496, 12.199], [3.303, 4.268, 10.973], [0.204, 5.249, 5.11], [0.657, 6.54, 7.348], [2.724, 9.278, 9.655], [5.748, 2.313, 6.398], [8.488, 1.001, 13.232], [0.462, 4.686, 19.486], [8.555, 2.529, 21.01], [7.407, 2.81, 25.03], [8.414, 9.575, 20.637], [7.162, 2.757, 19.58], [4.357, 4.462, 20.863], [1.583, 2.845, 19.586], [0.397, 9.845, 21.455], [5.771, 1.176, 19.451], [2.157, 6.315, 25.024], [9.855, 8.145, 20.902], [9.848, 2.813, 24.973], [0.8, 2.929, 17.618], [7.409, 6.309, 25.025], [2.15, 9.814, 25.027], [9.802, 8.066, 23.016], [8.553, 8.062, 24.602], [3.257, 6.204, 21.064], [5.966, 9.81, 23.502], [0.491, 2.869, 21.317], [8.554, 1.059, 24.605], [0.465, 6.358, 21.389], [7.08, 4.557, 23.213], [3.203, 2.748, 20.912], [9.002, 1.937, 15.628], [3.3, 1.061, 24.603], [4.552, 1.06, 23.018], [7.082, 1.058, 23.217], [3.954, 4.892, 17.514], [4.553, 8.059, 23.016], [3.3, 8.063, 24.6], [3.303, 4.562, 24.604], [4.42, 1.102, 20.956], [6.034, 7.996, 19.393], [5.575, 9.761, 21.289], [0.717, 6.315, 23.497], [1.823, 6.388, 19.626], [5.785, 6.271, 21.303], [5.967, 6.309, 23.502], [7.081, 8.061, 23.215], [4.552, 4.56, 23.02], [9.804, 1.061, 23.017], [2.712, 1.191, 18.405], [9.849, 6.314, 24.97], [9.609, 4.551, 20.926], [7.665, 4.577, 20.388], [4.567, 6.436, 16.365], [1.83, 8.066, 23.208], [1.832, 1.064, 23.211], [8.739, 6.698, 20.126], [5.966, 2.807, 23.503], [6.816, 9.916, 19.095], [0.714, 9.815, 23.497], [0.342, 1.006, 19.33], [9.542, 0.787, 20.859], [9.845, 9.815, 24.972], [0.717, 2.814, 23.499], [2.155, 2.814, 25.028], [5.485, 4.612, 19.006], [4.334, 8.774, 15.395], [0.668, 8.215, 19.336], [2.153, 7.242, 15.057], [4.591, 9.81, 24.97], [8.554, 4.559, 24.6], [4.597, 2.81, 24.976], [4.599, 6.314, 24.976], [7.402, 9.81, 25.035], [1.831, 4.563, 23.213], [5.724, 2.913, 21.355], [6.965, 6.185, 19.455], [9.803, 4.56, 23.014], [9.584, 1.873, 17.587], [4.581, 7.962, 20.913], [5.921, 9.999, 17.368], [2.163, 1.819, 16.497], [2.904, 10.448, 20.726], [3.162, 8.162, 19.572], [5.189, 0.252, 15.745], [10.306, 0.563, 14.633], [2.937, 4.48, 19.248], [2.512, 6.374, 17.664], [2.46, 4.05, 13.321], [9.654, 7.111, 15.949], [6.388, -0.017, 14.15], [1.983, 9.841, 19.087], [7.85, 8.946, 12.445], [8.314, 8.878, 17.745], [5.985, 2.119, 15.751], [8.171, 7.608, 16.533], [7.502, 6.249, 17.46], [2.755, 1.43, 12.654], [0.498, 0.503, 16.519], [7.417, 2.263, 14.464], [3.192, 6.539, 12.444], [7.438, 4.008, 13.607], [8.277, 0.942, 18.961], [7.055, 7.861, 15.298], [3.231, 7.717, 16.223], [2.436, 8.983, 17.192]]}, "run_times": ["melt and quench of 2 cells with the learned potential PET-MAD, 64 runs (171 atoms): 4,347 to 7,940 s each on 4 vCPUs (AMD EPYC).", "r²SCAN relaxation, 126 runs (171 atoms): 133 to 1,594 s each on 16 vCPUs (AMD EPYC, Intel Xeon).", "HSE06 single point, 4 runs (171 atoms): 742 to 1,314 s each on 16 vCPUs (AMD EPYC)."]}